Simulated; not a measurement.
{"formula": "Sc5HfAl2", "space_group": "Pbam", "property": "relaxed structure and formation energy", "method": {"name": "r²SCAN", "program": "dft", "known_error": "On alloys and other crystals with few anions or none in our tests, it missed measured formation enthalpies by 0.05 eV per atom and volumes by 1.5% on average. Its competing phases and elements may have used any of our builds. Put on one zero, their energies agreed within 0.13 meV per atom in nine of ten, but about one magnetic run in fifty ended in another state."}, "notes": ["A learned potential took the relaxation's first steps, and DFT finished it. No distortion of lower symmetry was looked for, except any that an order of spins or orbitals brings, so the crystal may be unstable against one.", "The values with spin–orbit coupling rest on a further run, with no atom moved and the spins started along c. All the others leave it out.", "The hull is built from a list of measured and predicted phases of these elements, in the same method. Most of those were relaxed by a learned potential and then loosely by DFT, which in a few left the potential's cell as it was.", "In our tests the cohesive energies of 22 transition metals missed by 0.4 eV per atom on average, and a compound carries its elements' errors in proportion.", "The states at the Fermi level are averaged over about 0.1 eV.", "A label such as Sc1 counts that element's sites, in the structure's order.", "The formation energy is relative to hcp Sc (ferromagnetic in r²SCAN, unlike the real metal; the moments lower that metal by about 40 meV per Sc atom), hcp Hf and fcc Al.", "Our list of phases has no other structure of this formula, so none was compared."], "caution": "Some of these results are doubtful; see the notes after them.", "structure": {"cell": {"a": 6.26, "b": 12.513, "c": 4.397}, "sites": [["Sc", "2a", 0, 0, 0], ["Sc", "4g", 0.008, 0.2507, 0], ["Sc", "4h", 0.2503, 0.377, 0.5], ["Hf", "2c", 0, 0.5, 0], ["Al", "4h", 0.2428, 0.6233, 0.5]], "relaxed_in": "r²SCAN", "before_relaxation": {"source": "a calculated one from the Alexandria database", "space_group": "Pbam", "cell": {"a": 6.238, "b": 12.465, "c": 4.379}, "sites": [["Sc", "2a", 0, 0, 0], ["Sc", "4g", 0.0028, 0.2525, 0], ["Sc", "4h", 0.2447, 0.3783, 0.5], ["Hf", "2c", 0, 0.5, 0], ["Al", "4h", 0.2463, 0.624, 0.5]]}}, "values": {"formation_energy_eV_per_atom": -0.232, "energy_above_hull_meV_per_atom": 58, "cohesive_energy_eV_per_atom": 4.44, "band_gap_eV": 0.0, "states_at_fermi_level_per_eV_per_atom": 0.81, "unenhanced_sommerfeld_coefficient_mJ_per_K2_per_mol_of_atoms": 1.9, "density_g_per_cm3": 4.41, "volume_Å3_per_atom": 21.53, "magnetic_order": "ferromagnetic", "kind_of_order_is_decided_in_this_method": false, "net_moment_μB_per_formula_unit": 3.51, "formation_energy_with_spin_orbit_eV_per_atom": -0.232, "band_gap_with_spin_orbit_eV": 0.0, "states_at_fermi_level_with_spin_orbit_per_eV_per_atom": 0.8, "dimensions_of_bonding": 3, "is_polar": false, "nearest_neighbours_Å": {"Sc–Al": 3.08, "Hf–Al": 3.09, "Sc–Sc": 3.1}, "neighbours": {"Sc1": "6 Sc (4 at 3.11 and 2 at 3.14 Å), 2 Hf at 3.13 Å and 4 Al at 3.13 Å [cuboctahedron]", "Sc2": "7 Sc at 3.10 to 3.16 Å, 1 Hf at 3.12 Å and 4 Al at 3.13 Å [cuboctahedron]", "Sc3": "4 Al (1 at 3.08, 1 at 3.09 and 2 at 3.17 Å), 6 Sc (2 at 3.10, 2 at 3.11 and 2 at 3.16 Å) and 2 Hf at 3.11 Å [cuboctahedron]", "Hf": "4 Al at 3.09 Å and 8 Sc (4 at 3.11, 2 at 3.12 and 2 at 3.13 Å) [cuboctahedron]", "Al": "10 Sc at 3.08 to 3.17 Å and 2 Hf at 3.09 Å [cuboctahedron]"}, "lowest_mixture_of_other_formulas": [{"formula": "Sc3Al", "space_group": "P6_3/mmc", "share_of_atoms": 0.827, "formation_energy_eV_per_atom": -0.295, "structure_is_from": "the Materials Project"}, {"formula": "Hf4Al3", "space_group": "P6/mmm", "share_of_atoms": 0.101, "formation_energy_eV_per_atom": -0.446, "structure_is_from": "the Materials Project"}, {"formula": "ScHf15", "space_group": "P-6m2", "share_of_atoms": 0.072, "formation_energy_eV_per_atom": -0.004, "structure_is_by_analogy": true}], "energy_above_that_mixture_meV_per_atom": 58}, "notes_on_the_results": {"notes": ["The magnetic order is undecided, since the lowest states are too close to rank with confidence. DFT often gives a metal weak moments that the real one lacks, so this one's may not be real."]}, "run_times": {"relaxation_and_ground_state": ["The learned potential PET-MAD, first guess at the structure, which DFT may not use (16 atoms): 14 s on 4 vCPUs (AMD EPYC).", "r²SCAN single point, 2 runs (16 atoms): 16 s (96 k-points, light settings) and 18 s (24 k-points, spin-polarised) on 4 vCPUs (AMD EPYC).", "r²SCAN single point, 42 runs (spin-polarised): from 13 s (16 atoms, 96 k-points, light settings) to 3.1 min (32 atoms, 144 k-points) on 16 vCPUs (AMD EPYC), summing to 27 min.", "r²SCAN relaxation, 4 runs (spin-polarised, 5 steps): from 31 s (16 atoms, 120 k-points) to 3.2 min (32 atoms, 144 k-points) on 16 vCPUs (AMD EPYC), summing to 8.2 min.", "r²SCAN single point, 3 runs (16 atoms, 96 k-points, spin-polarised, light settings): 37 s to 3.2 min each on 16 vCPUs (AMD EPYC), summing to 6.1 min.", "r²SCAN relaxation, 2 runs (32 atoms, 60 k-points, spin-polarised, 5 steps): 4.6 to 5.1 min each on 16 vCPUs (AMD EPYC).", "r²SCAN single point with band energies (16 atoms, 288 k-points, bands at 147 k-points, spin-polarised): 54 s on 16 vCPUs (AMD EPYC).", "r²SCAN single point with density of states (16 atoms, 64 k-points, 512-point k-mesh for the density of states, spin-polarised): 25 s on 16 vCPUs (AMD EPYC).", "r²SCAN+SOC single point with density of states (16 atoms, 64 k-points, 512-point k-mesh for the density of states): 1.8 min on 16 vCPUs (AMD EPYC).", "Together these used 15 vCPU-hours."]}}